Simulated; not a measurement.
{"formula": "Mn2NbO3(PO4)", "space_group": "Cm", "property": "band gap and magnetic moments under pressure", "method": {"name": "r²SCAN+U (U = 1.7 eV on Mn), from cells of slightly less and more volume with the shape and atoms relaxed, at 0 K", "program": "dft", "known_error": "In our tests of r²SCAN on nine mostly stiff crystals without moments, the gap's dE/d ln V was on average 1.0 eV from the measured one and its dE/dP 7 meV per GPa, though a soft crystal's error per GPa can be many times that, and those tests say nothing of a magnet's slopes."}, "notes": ["The remaining notes are on the crystal's structure and ground state.", "In our tests on oxides of divalent Mn or Ni, the gap in r²SCAN with a U was mostly too narrow, by up to 1.8 eV.", "r²SCAN+U can choose the wrong magnetic order, or give one to a crystal that really has none."], "structure": {"cell": {"a": 6.532, "b": 8.741, "c": 5.048, "beta": 102.16}, "sites": [["Mn", "4b", 0, 0.1947, 0], ["Nb", "2a", 0.2504, 0, 0.5853], ["P", "2a", 0.7302, 0, 0.3962], ["O", "2a", 0.1207, 0, 0.2209], ["O", "2a", 0.5364, 0, 0.529], ["O", "2a", 0.9209, 0, 0.6405], ["O", "4b", 0.2277, 0.3548, 0.2252], ["O", "4b", 0.2596, 0.1767, 0.7864]], "relaxed_in": "r²SCAN+U (U = 1.7 eV on Mn)", "starting_structure": "a calculated one from the Open Quantum Materials Database"}, "values": {"gap_slope_with_pressure_meV_per_GPa": -35.0, "gap_slope_with_log_volume_eV": 3.76, "least_direct_gap_slope_with_log_volume_eV": 3.35, "log_moment_slope_with_log_volume": 0.05, "hydrostatic_bulk_modulus_GPa": 107}, "ground_state": {"method": "r²SCAN+U", "program": "dft", "energy_above_hull_meV_per_atom": 31, "band_gap_eV": 3.03, "magnetic_order": "antiferromagnetic"}, "notes_on_the_results": {"notes": ["With 2% less and more volume (steps of 0.02 in ln V), and the shape and atoms relaxed, in the same magnetic order, the pressure changes by +2.20 and −2.10 GPa, which is a bulk modulus of 107 GPa. Each 1% of volume changes a by 0.15%, b by 0.56% and c by 0.35%, and the angles too.", "The r²SCAN+U gap changes by −73 meV when squeezed and by +77 meV when stretched, so dE/d ln V is 3.76 eV and dE/dP is −35.0 meV per GPa.", "The least direct gap changes by −64 meV when squeezed and by +69 meV when stretched, so its dE/d ln V is 3.35 eV and its dE/dP is −31.2 meV per GPa.", "The integral of the spin density's size, which is 0.89 μB per atom, changes by −0.10% when squeezed and by +0.11% when stretched, so d ln m/d ln V is 0.05."]}, "run_times": {"this_property": ["r²SCAN+U relaxation in a fixed cell, 7 runs (22 atoms, 147 k-points, spin-polarised): from 65 s (4 steps) to 94 s (5 steps) on 16 vCPUs (AMD EPYC), summing to 9.3 min.", "r²SCAN+U single point with band energies, 3 runs (22 atoms, 147 k-points, bands at 62 k-points, spin-polarised): 39 to 44 s each on 16 vCPUs (AMD EPYC), summing to 2.1 min.", "Together these used 3.0 vCPU-hours."]}}